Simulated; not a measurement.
{"formula": "CuMg14AlO16", "space_group": "Pmmm", "property": "orbital make-up of the electronic states", "method": {"name": "r²SCAN, with Löwdin's projections of the states", "program": "our DFT code", "known_error": "In our tests on 61 crystals, our DFT code and VASP agreed within 0.05 eV on a centre and 1 point on a share nine times in ten, but another choice of orbitals often changes a share by 10 to 60% of itself, and typically moves a centre by 0.1 eV, or by 0.3 for an early metal's d and 0.7 for a metal's p."}, "notes": ["Our DFT code projects the states on free atoms' orbitals, made orthogonal by Löwdin's method, and our own script averages over energy, so counts and shares are approximate.", "A shell's centre is the mean energy of the middle 80% of its filled states, over all its element's atoms, and its marks are the means around their 10% and 90% points. Its count includes its share of the bonds, so a formally empty shell has one too.", "What a shell has below the lowest energy that is counted, as in the 2s bands of N, O and F, is left out, so its count can be short.", "Energies are from the valence-band top, and states are counted down to −12 eV. A shell may have gaps between its marks, so its centre is a mean and needn't be a level. Weight in a distant band can pull a mark far out, and the centre too.", "The shares of the highest filled and the lowest empty state are means over any states that are degenerate with them. Those within 0.3 eV can differ, since a flatter band nearby can outweigh that state.", "The remaining notes are on the crystal's structure and ground state.", "r²SCAN binds monovalent Cu in oxides too weakly against divalent Cu and the metal, by about 0.1 eV for each Cu atom in our test against measurement. So it makes Cu₂O unstable against CuO and Cu, though the real one is stable.", "r²SCAN puts Cu's and Ag's filled d levels too high, so such a compound's gap is typically 0.8 to 1.5 eV too narrow, and can close."], "caution": "Some of these results are doubtful; see the notes after them.", "values": {"filled_shells": {"Cu 3d": {"electrons_per_atom": 9.9, "centre_eV": -1.45, "lower_mark_eV": -3.5, "upper_mark_eV": -0.6}, "Al 3p": {"electrons_per_atom": 0.7, "centre_eV": -7.76, "lower_mark_eV": -8.8, "upper_mark_eV": -6.0}, "O 2p": {"electrons_per_atom": 5.5, "centre_eV": -5.92, "lower_mark_eV": -8.0, "upper_mark_eV": -4.6}}, "shares_within_0.3_eV_of_the_valence_band_top_percent": {"Cu 3d": 73, "O 2p": 21, "the rest": 6}, "shares_within_0.3_eV_of_the_conduction_band_bottom_percent": {"O 2p": 5, "Cu 3d": 1, "the rest": 94}, "shares_of_the_highest_filled_state_percent": {"Cu 3d": 71, "O 2p": 22, "the rest": 7}, "shares_of_the_lowest_empty_state_percent": {"O 2p": 2, "Cu 3d": 1, "the rest": 97}}, "structure": {"cell": {"a": 4.176, "b": 8.404, "c": 8.468}, "sites": [["Cu", "1a", 0, 0, 0], ["Mg", "1e", 0, 0.5, 0], ["Mg", "1g", 0, 0.5, 0.5], ["Mg", "2o", 0.5, 0.2472, 0], ["Mg", "2p", 0.5, 0.2499, 0.5], ["Mg", "2s", 0.5, 0, 0.2447], ["Mg", "2t", 0.5, 0.5, 0.248], ["Mg", "4u", 0, 0.2477, 0.2453], ["Al", "1c", 0, 0, 0.5], ["O", "1b", 0.5, 0, 0], ["O", "1d", 0.5, 0, 0.5], ["O", "1f", 0.5, 0.5, 0], ["O", "1h", 0.5, 0.5, 0.5], ["O", "2m", 0, 0.262, 0], ["O", "2n", 0, 0.237, 0.5], ["O", "2q", 0, 0, 0.2844], ["O", "2r", 0, 0.5, 0.2558], ["O", "4v", 0.5, 0.2486, 0.2507]], "relaxed_in": "r²SCAN", "starting_structure": "a calculated one from the Materials Project"}, "ground_state": {"method": "r²SCAN", "program": "our DFT code", "energy_above_hull_meV_per_atom": 55, "magnetic_order": "none"}, "notes_on_the_results": {"notes": ["The rest of the states lies in shells that aren't named, such as most elements' outer s, or in no orbital, as between the atoms. At the conduction-band bottom it is so large that the named shells are a poor description. Most metals' empty p shells aren't projected on, so their neighbours' counts and shares take in part of that weight.", "The remaining notes are on the crystal's structure and ground state.", "Learned potentials relaxed some other structures of this formula and put them higher, and DFT didn't calculate them, so one may still be lower."]}, "run_times": {"this_property": ["Our DFT code, r²SCAN single point with density of states (32 atoms, 54 k-points, 637-point k-mesh for the density of states): 29 s on 16 vCPUs (AMD EPYC)."]}}